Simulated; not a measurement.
{"formula": "Mg2ZnIn", "space_group": "P4/mmm", "property": "optical response and colour of a metal", "method": {"name": "r²SCAN", "program": "dft", "known_error": "In our tests on 21 metals, its reflectance near 633 nm missed the measured one by 4 percentage points in the median, but by 19 to 28 in copper, TiN and AuAl₂, and in an earlier test by 38 in VN."}, "notes": ["The spectrum is that of independent particles, without local fields or spin–orbit coupling. The free electrons' damping isn't calculated, but taken as 0.1 eV. The transitions between bands are smeared by 0.1 eV, and their lifetimes, which would smooth peaks and dips, are left out.", "A reflectance is a flat surface's at normal incidence, and the colour is that of its mirror reflection in daylight. They and ε are means over polarisations. The film is free-standing and has that mean ε, and the sunlight is AM1.5G. The sphere is far smaller than the wavelength, and a value for a range is a mean over photon energy. The dip is the lowest clear local minimum from 390 to 750 nm, and its place is only rough.", "The lowest plasmon is taken as the first energy at which ε₁ rises through zero with an ε₂ under 2, or under 5 if that zero is sharp. The strongest peak of energy loss can lie far higher. Over 8 eV ε₁ often grazes zero, so the plasmon can be many eV wide, and another zero could have counted. Its energy hasn't been tested against measurement."], "values": {"unscreened_plasma_energy_of_free_electrons_eV": 9.57, "least_unscreened_plasma_energy_over_polarisations_eV": 9.34, "polarisation_of_plasmon_and_onset": "none, as they are those of the mean ε", "lowest_plasmon_eV": 11.57, "interband_onset_eV": null, "reflectance_percent": {"450 nm": 83, "550 nm": 80, "633 nm": 73, "650 nm": 74}, "permittivity_at_633_nm": {"ε1": -20, "ε2": 22}, "dip_in_reflectance": {"wavelength_nm": 630, "reflectance_percent": 73}, "interband_ε2": {"0.5 eV": 29, "0.75 eV": 12, "1 eV": 11, "1.25 eV": 33, "1.5 eV": 17, "2 eV": 22, "3 eV": 6.2, "5 eV": 1.2}, "plasmonic_quality_−ε1/ε2_at_633_nm": 0.9, "colour_CIELAB": {"L*": 91, "a*": -3, "b*": -3, "C*": 4}, "sunlight_absorbed_by_an_opaque_piece_percent": 14, "daylight_through_a_10_nm_film_percent": 15, "width_of_hyperbolic_range_eV": 0.0, "absorption_of_a_small_sphere_in_water_um2_per_um3": {"400 to 700 nm": 7.1, "700 to 1350 nm": 1.4}, "mean_interband_ε2_from_800_to_2500_nm": 19}, "structure": {"cell": {"a": 3.167, "c": 8.028}, "sites": [["Mg", "2g", 0, 0, 0.2175], ["Zn", "1c", 0.5, 0.5, 0], ["In", "1d", 0.5, 0.5, 0.5]], "relaxed_in": "r²SCAN", "starting_structure": "a calculated one from the Alexandria database"}, "ground_state": {"method": "r²SCAN", "program": "dft", "energy_above_hull_meV_per_atom": 55, "magnetic_order": "none"}, "notes_on_the_results": {"notes": ["The free electrons' plasma energy is 9.57 eV (9.3 across c and 10.0 along c). With the transitions between bands, the lowest plasmon lies at 11.57 eV, where the mean ε₁ rises through zero and ε₂, with the free electrons' part, is 0.20.", "Up to 8 eV, the mean ε₂ of the transitions between bands has local peaks of 34 at 1.3 eV and 22 at 2.0 eV. It is already over 1 at 0.3 eV, the lowest energy that is looked at, so no onset is given. A clear window, in which it stays under 1 just above the plasmon, is looked for only where the plasmon lies under 5 eV.", "At 633 nm, by axis, ε is −25 + 26i across c and −10 + 15i along c. Depending on the polarisation, it reflects 78% across c and 65% along c, a contrast of 12 points by the unrounded values.", "Between 0.5 and 5 eV, a small sphere of it in water absorbs with its most prominent peak at 1.92 eV, where its cross-section for each volume is 7.4 μm² per μm³ and ε is −11 + 12i for the polarisation that absorbs most. By 5 eV that cross-section has risen further, to 111. The sphere's plasmon needs ε₁ near −3.5 and a small ε₂."]}, "run_times": {"this_property": ["r²SCAN single point with independent-particle optics (4 atoms, 726 k-points, 363-point k-mesh for the optics, 48 bands, k·p interpolation between the k-points): 30 s on 4 vCPUs (AMD EPYC)."]}}